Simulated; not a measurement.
{"formula": "Cu8Au4Ge", "space_group": "Pmm2", "property": "orbital make-up of the electronic states", "method": {"name": "r²SCAN, with Löwdin's projections of the states", "program": "our DFT code", "known_error": "In our tests on 61 crystals, our DFT code and VASP agreed within 0.05 eV on a centre and 1 point on a share nine times in ten, but another choice of orbitals often changes a share by 10 to 60% of itself, and typically moves a centre by 0.1 eV, or by 0.3 for an early metal's d and 0.7 for a metal's p."}, "notes": ["Our DFT code projects the states on free atoms' orbitals, made orthogonal by Löwdin's method, and our own script averages over energy, so counts and shares are approximate.", "A shell's centre is the mean energy of the middle 80% of its filled states, over all its element's atoms, and its marks are the means around their 10% and 90% points. Its count includes its share of the bonds, so a formally empty shell has one too.", "Energies are from the Fermi level, and states are counted down to −12 eV, or −17 for Ge 4s and Ge 4p. A shell may have gaps between its marks, so its centre is a mean and needn't be a level. Weight in a distant band can pull a mark far out, and the centre too.", "Densities of states are of both spins, and are converged to about 5%, except beside narrow peaks and in dips. Those at the Fermi level are averaged over about 0.1 eV, so beside a steep edge they take in its tail.", "These states are calculated without spin–orbit coupling, which would split Au 5d."], "caution": "Some of these results are doubtful; see the notes after them.", "values": {"filled_shells": {"Cu 3d": {"electrons_per_atom": 9.8, "centre_eV": -2.84, "lower_mark_eV": -4.6, "upper_mark_eV": -1.8}, "Au 5d": {"electrons_per_atom": 9.7, "centre_eV": -4.88, "lower_mark_eV": -6.5, "upper_mark_eV": -2.4}, "Ge 4s": {"electrons_per_atom": 1.7, "centre_eV": -8.42, "lower_mark_eV": -10.4, "upper_mark_eV": -2.0}, "Ge 4p": {"electrons_per_atom": 3.1, "centre_eV": -3.3, "lower_mark_eV": -6.3, "upper_mark_eV": -0.5}}, "states_at_the_fermi_level_per_eV_per_atom": 0.31, "mean_states_per_eV_per_atom_in_ranges_from_the_fermi_level": {"−1.5 to 0 eV": 0.35, "−0.3 to 0 eV": 0.3, "0 to 0.3 eV": 0.3, "0 to 1.5 eV": 0.29}, "shares_at_the_fermi_level_percent": {"Cu 3d": 22, "Ge 4p": 15, "Au 5d": 9, "Ge 4s": 2, "the rest": 52}, "states_at_the_fermi_level_per_eV_per_atom_of_its_element": {"Cu 3d": 0.11, "Au 5d": 0.087, "Ge 4s": 0.088, "Ge 4p": 0.61}}, "structure": {"cell": {"a": 3.72, "b": 3.698, "c": 13.594}, "sites": [["Cu", "1a", 0, 0, 0], ["Cu", "1a", 0, 0, 0.2757], ["Cu", "1b", 0, 0.5, 0.4137], ["Cu", "1b", 0, 0.5, 0.709], ["Cu", "1c", 0.5, 0, 0.1368], ["Cu", "1c", 0.5, 0, 0.7081], ["Cu", "1d", 0.5, 0.5, 0.2745], ["Cu", "1d", 0.5, 0.5, 0.5669], ["Au", "1a", 0, 0, 0.5685], ["Au", "1b", 0, 0.5, 0.1368], ["Au", "1c", 0.5, 0, 0.413], ["Au", "1d", 0.5, 0.5, 0.9686], ["Ge", "1a", 0, 0, 0.829]], "relaxed_in": "r²SCAN", "starting_structure": "a calculated one from the Alexandria database"}, "ground_state": {"method": "r²SCAN", "program": "our DFT code", "energy_above_hull_meV_per_atom": 90, "magnetic_order": "none"}, "notes_on_the_results": {"notes": ["Within 1.5 eV of the Fermi level the density of states, per eV and atom and averaged over about 0.1 eV, is highest (0.66) at the lower end of that range. Within 1.5 eV of the Fermi level it is lowest (0.26) at +1.35 eV.", "The rest of the states lies in shells that aren't named, such as most elements' outer s, or in no orbital, as between the atoms. At the Fermi level it is so large that the named shells are a poor description. Most metals' empty p shells aren't projected on, so their neighbours' counts and shares take in part of that weight."]}, "run_times": {"this_property": ["Our DFT code, r²SCAN single point with density of states (13 atoms, 300 k-points, 1,620-point k-mesh for the density of states): 3.7 min on 16 vCPUs (Intel Xeon)."]}}